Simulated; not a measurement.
{"formula": "Sr2AgGa3", "space_group": "Pmm2", "property": "magnetic ground state among collinear orders", "method": {"name": "r²SCAN", "program": "dft", "known_error": "On metals with no moment on V to Ni or in an f shell in our tests, it told rightly whether a magnet has a net moment or is an antiferromagnet in 4 of 7, gave moments to 7 of 18 that have no magnetic order, and made weak magnets' moments several times too large. Its competing phases and elements may have used any of our builds. Put on one zero, their energies agreed within 0.13 meV per atom in nine of ten, but about one magnetic run in fifty ended in another state."}, "notes": ["The moments are spins alone, and a site's is that within a sphere whose radius is about 0.4 of its atom's shortest bond.", "A label such as Ga1 counts that element's sites, in the structure's order."], "caution": "Some of these results are doubtful; see the notes after them.", "structure": {"cell": {"a": 4.497, "b": 4.393, "c": 7.877}, "sites": [["Sr", "1a", 0, 0, 0], ["Sr", "1b", 0, 0.5, 0.4941], ["Ag", "1c", 0.5, 0, 0.6592], ["Ga", "1c", 0.5, 0, 0.3237], ["Ga", "1d", 0.5, 0.5, 0.1635], ["Ga", "1d", 0.5, 0.5, 0.8401]], "relaxed_in": "r²SCAN", "starting_structure": "a calculated one from the Alexandria database"}, "values": {"magnetic_order": "antiferromagnetic", "kind_of_order_is_decided_in_this_method": true, "net_moment_μB_per_formula_unit": 0.0, "site_moments_μB": {"Ga1": [0.07, -0.07], "Ga2": [0.07, -0.07], "Ga3": [0.06, -0.06]}, "list_of_orders": [{"order": "the ground state's order", "energy_meV_per_magnetic_atom": -5.7}, {"order": "no moments", "energy_meV_per_magnetic_atom": 0}]}, "ground_state": {"method": "r²SCAN", "program": "dft", "energy_above_hull_meV_per_atom": 41}, "notes_on_the_results": {"notes": ["By their coarse meshes of k-points, the list's energies can be several meV off.", "Spins are opposed in all of the Ga1–Ga2 pairs at 2.53 Å and in all of the Ga2–Ga3 pairs at 2.55 Å. Only some starts reach its moments, and DFT often gives such a metal moments that the real one lacks, so this one's may not be real.", "This is the lowest state found from seven collinear starts. The list's distances and energies, per Ga, are from rougher runs with fewer k-points, on the structure relaxed from parallel spins. With the two compared states relaxed and with the full k-points, this state lies 11.6 meV per Ga below the state without moments."]}}